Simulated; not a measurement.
{"formula": "C9H10ClCuNO3P", "space_group": "P-1", "property": "spin–orbit splittings at the band edges", "method": {"name": "r²SCAN with spin–orbit coupling", "program": "dft", "known_error": "In our tests on 11 semiconductors with no atom heavier than tellurium, r²SCAN's split-off energies were typically 5% under the measured ones (in Carrier and Wei, arXiv:cond-mat/0403409), while its gaps are usually too narrow, and its spin splittings have had only one test against measurement (Sakano et al., arXiv:1205.3005)."}, "notes": ["The bands, and so the gap, were made self-consistent with spin–orbit coupling, with no atom moved.", "The crystal has an inversion, which with time reversal keeps every level twofold, so no band's spins are split.", "Coordinates of k are in the reciprocal axes of the conventional cell.", "The remaining notes are on the crystal's structure and ground state.", "r²SCAN+rVV10 puts Cu's and Ag's filled d levels too high, so such a compound's gap is typically 0.6 to 1.1 eV too narrow, and can close."], "structure": {"cell": {"a": 7.13, "b": 7.289, "c": 11.796, "alpha": 78.41, "beta": 86.89, "gamma": 68.19}, "sites": [["N", "2i", 0.0793, 0.2399, 0.4955], ["H", "2i", 0.1144, 0.4821, 0.7389], ["H", "2i", 0.1215, 0.6969, 0.3003], ["H", "2i", 0.1225, 0.8901, 0.8833], ["H", "2i", 0.1351, 0.2511, 0.049], ["H", "2i", 0.2182, 0.4448, 0.2754], ["H", "2i", 0.2345, 0.6618, 0.705], ["H", "2i", 0.2831, -0.0152, 0.3287], ["H", "2i", 0.3147, 0.448, 0.6381], ["H", "2i", 0.3582, 0.5213, 0.3645], ["H", "2i", 0.3446, 0.3519, 0.903], ["Cu", "2i", 0.3102, 0.0645, 0.59], ["C", "2i", 0.0398, 0.6711, 0.5775], ["C", "2i", 0.1842, 0.5591, 0.6705], ["C", "2i", 0.2578, 0.5692, 0.2895], ["C", "2i", 0.2625, 0.704, 0.0925], ["C", "2i", 0.282, 0.8634, 0.8901], ["C", "2i", 0.292, 0.216, 0.0712], ["C", "2i", 0.3595, 0.112, 0.1829], ["C", "2i", 0.3821, 0.7654, 0.9957], ["C", "2i", 0.4129, 0.2731, 0.9872], ["P", "2i", 0.3902, 0.9549, 0.7696], ["O", "2i", 0.0871, 0.7223, 0.0841], ["O", "2i", 0.2213, 0.0667, 0.2531], ["O", "2i", 0.3689, 0.6267, 0.1926], ["Cl", "2i", 0.4283, 0.8028, 0.4796]], "relaxed_in": "r²SCAN+rVV10", "starting_structure": "a measured one from the Crystallography Open Database"}, "values": {"r²SCAN_gap_without_the_coupling_eV": 2.49, "r²SCAN_gap_with_the_coupling_eV": 2.47, "valence_top_at": "zone-boundary point k = (0, 0.5, 0.5)", "conduction_bottom_at": "zone-boundary point k = (0, 0.5, 0.5)", "valence_spin_splitting_meV": 0, "valence_spin_splitting_coefficient_α_eV_Å": 0, "conduction_spin_splitting_meV": 0, "conduction_spin_splitting_coefficient_α_eV_Å": 0}, "ground_state": {"method": "r²SCAN+rVV10", "program": "dft", "energy_above_hull_meV_per_atom": 311, "magnetic_order": "none"}, "notes_on_the_results": {"notes": ["Without the coupling, neither edge is a threefold level that lies clear of the other bands, so no split-off energy is given.", "The remaining notes are on the crystal's structure and ground state.", "Its volume ends 6% smaller than in the measured structure from which it began. The calculation leaves out thermal and zero-point expansion."]}, "run_times": {"this_property": ["r²SCAN single point, 2 runs (52 atoms): 9 s (18 k-points) and 16 s (80 k-points) on 16 vCPUs.", "r²SCAN single point with band energies, 2 runs (52 atoms, 18 k-points): 16 s (bands at 46 k-points) and 22 s (bands at 90 k-points) on 16 vCPUs.", "r²SCAN+SOC single point with band energies (52 atoms, 18 k-points, with a search for the band edges over many further k-points): 37 s on 16 vCPUs (AMD EPYC).", "Together these used 27 vCPU-minutes."]}}